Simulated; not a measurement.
{"material": "P6₃/mmc Tm(0001) on Fd-3m LiZn(100)", "family": "joints between two conductors", "design": {"substrate": "LiZn", "film": "Tm", "fit": 1}, "method": "One abrupt interface between two stoichiometric slabs in vacuum, at 0 K, with the film strained to the substrate. Each crystal was relaxed beforehand in r²SCAN+rVV10 in VASP. The learned potential PET-MAD ranked its faces and endings, and with D3 chose the arrangement, and but for a ferromagnet set the film's thinning and inner displacements and each slab's far face, which DFT holds as they are. r²SCAN+rVV10 in our DFT code (PAW, 480 eV, dipole correction) relaxed up to 6 Å on each side of the interface, and the same atoms of each slab alone, for up to three pairs of endings. The values are those of the pair with the highest work of separation less what its two cuts cost in the potential.", "check_against_measurements": {"summary": "The works were compared with published values for 30 pairs. The 6 pairs of solid elements, whose values rest on estimated surface energies, were 0.27 J/m² off (root mean square), but the 24 of a metal on a carbide, nitride or boride, mostly measured as liquid drops and then raised by 28% (the median by which the solid metals' calculated surface energies exceed their liquids' measured surface tensions), were 1.3 J/m² too high on average, and their differences hardly beat predicting none (1.15 against 1.26 J/m²). The work functions of 41 faces, nearly all of elements, were 0.31 eV off, and 0.11 eV too low on average. Works between other compounds, and the distance, are unchecked. About a fifth of the library was added after this comparison: most of its magnets, ordered alloys and semimetals, every crystal of over 24 atoms, and those with Pr, Nd or a noble gas.", "properties": {"work of separation": {"bar": "missed, with an error in a change of 1.18 J/m², against a bar of 0.45 and 1.44 for predicting no change", "least_change_taken_as_resolved": "1.45 J/m²"}, "contact potential": {"bar": "missed, with an error in a change of 0.41 eV, against a bar of 0.30 and 0.82 for predicting no change", "least_change_taken_as_resolved": "0.45 eV"}}}, "known_limit": "Where our DFT code holds a lanthanide's 4f shell in the core, it uses pslibrary's PAW files with an added f projector. That projector was set by agreement with VASP, so a repeat in VASP isn't wholly independent.", "warnings": ["The 4f electrons of Tm are held in the core, as for a trivalent atom.", "Nothing tests whether the two crystals would react, or whether this interface could be grown. Other faces, endings or oxygen contents can give very different values."], "substrate": {"formula": "LiZn", "space_group": "Fd-3m", "lattice_lengths_A": [6.076, 6.076, 6.076], "face": "(100)", "cells_in_the_ending": 1, "outer_planes_before_relaxing": "LiZn, LiZn at 1.5 Å", "bare_work_function_eV": 3.37}, "film": {"formula": "Tm", "space_group": "P6_3/mmc", "lattice_lengths_A": [3.548, 3.548, 5.491], "face": "(0001)", "cells_in_the_ending": 1, "outer_planes_before_relaxing": "Tm, Tm at 2.7 Å", "bare_work_function_eV": 3.39}, "fit": "5 cells of Tm(0001) on 3 of LiZn(100), with [1-100] along [001], in 55.4 Å² and 73 atoms; the film is strained by +2.8% and −1.1% in the plane and −0.6% along its normal", "values": {"work_of_separation_J_per_m2": 2.05, "shortest_distance_across_A": 2.87, "contact_potential_eV": 0.01}, "standard_errors": {}, "definitions": {"work_of_separation_J_per_m2": "The energy to part the interface into two relaxed slabs, with the film still strained.", "shortest_distance_across_A": "The shortest distance between an atom of the substrate and one of the film.", "contact_potential_eV": "The film's work function less the substrate's, on the bare faces that join."}, "search": ["the learned potential PET-MAD, with D3's dispersion, relaxed 32 placings, and has a work of separation of 1.96 J/m² for this one", "LiZn ends, before relaxing and in one cell of its face, in LiZn, LiZn at 1.5 Å", "Tm ends, before relaxing and in one cell of its face, in Tm, Tm at 2.7 Å", "the potential has no spin, and was given Y in place of Tm"], "other_endings": [], "bonding": "shortest distance across 2.87 Å (Tm–Zn, the film's atom first); contacts within 1.17 times their covalent radii and 0.7 Å of both atoms' shortest: Tm–Zn 12.6 per nm² at 2.87–3.17 Å, Tm–Li 14.4 per nm² at 2.98–3.60 Å", "structure": {"cell_A": [[4.297, 4.297, 0.0], [-8.593, 4.297, 0.0], [0.0, 0.0, 38.4]], "symbols": "Li Zn Li Zn Li Zn Li Zn Li Zn Li Zn Li Zn Li Zn Li Zn Li Zn Li Zn Li Zn Li Zn Li Zn Li Zn Li Zn Li Zn Li Zn Li Zn Li Zn Li Zn Li Zn Li Zn Li Zn Tm Tm Tm Tm Tm Tm Tm Tm Tm Tm Tm Tm Tm Tm Tm Tm Tm Tm Tm Tm Tm Tm Tm Tm Tm", "substrate_atoms": 48, "positions_from_the_learned_potential_A": [[-2.15, 4.3, 6.92], [-4.3, 6.45, 7.36], [-2.15, 6.45, 8.75], [-4.3, 4.3, 8.66], [-4.3, 6.45, 10.26], [-2.15, 4.3, 10.18], [-4.3, 4.3, 11.69], [-2.15, 6.45, 11.69], [-2.15, 4.29, 13.17], [-4.29, 6.44, 13.18], [-2.15, 6.44, 14.66], [-4.3, 4.3, 14.66], [-4.31, 6.44, 16.25], [-2.16, 4.34, 16.16], [-4.32, 4.23, 17.58], [-2.05, 6.51, 17.67], [-6.45, 4.3, 6.92], [-0.01, 2.15, 7.36], [2.15, 2.15, 8.75], [-0.0, 0.0, 8.66], [-0.0, 2.15, 10.26], [-6.44, 4.3, 10.18], [-8.59, 4.3, 11.69], [2.15, 2.15, 11.69], [-6.45, 4.3, 13.18], [0.01, 2.15, 13.18], [-6.42, 6.45, 14.68], [-4.3, 8.57, 14.67], [-0.0, 2.17, 16.02], [-6.44, 4.28, 16.11], [0.04, 0.12, 17.55], [1.98, 2.03, 17.71], [2.15, 4.3, 6.92], [-0.01, 6.45, 7.36], [-2.15, 2.15, 8.75], [-0.0, 4.3, 8.66], [-4.3, 2.15, 10.26], [2.15, 4.3, 10.18], [0.0, 4.3, 11.69], [-2.15, 2.15, 11.69], [2.15, 4.3, 13.18], [-4.3, 2.15, 13.18], [-2.15, 2.14, 14.68], [-0.01, 4.31, 14.65], [-4.24, 2.13, 16.13], [2.13, 4.28, 16.23], [-0.05, 4.24, 17.6], [-2.04, 2.22, 17.67], [-5.35, 7.53, 31.48], [-3.38, 6.93, 28.72], [3.24, 3.24, 25.84], [-3.36, 6.94, 22.91], [-5.38, 7.49, 20.09], [0.67, 5.81, 31.48], [-1.66, 0.91, 28.72], [0.66, 5.82, 25.84], [-1.66, 0.92, 22.94], [0.63, 5.92, 20.07], [-0.19, 2.38, 31.48], [-6.82, 6.07, 28.72], [-0.2, 2.38, 25.84], [-6.8, 6.07, 22.97], [-0.15, 2.33, 20.07], [-6.21, 4.09, 31.48], [-4.24, 3.49, 28.72], [-6.22, 4.1, 25.84], [-4.24, 3.52, 22.92], [-6.26, 4.14, 19.98], [-2.77, 4.95, 31.48], [-0.8, 4.35, 28.72], [-2.78, 4.96, 25.84], [-0.78, 4.36, 22.93], [-2.66, 4.92, 20.04]], "relaxed_positions_A": [[-2.15, 4.3, 6.92], [-4.3, 6.45, 7.36], [-2.15, 6.45, 8.75], [-4.3, 4.3, 8.66], [-4.3, 6.45, 10.26], [-2.15, 4.3, 10.18], [-4.3, 4.3, 11.69], [-2.15, 6.45, 11.69], [-2.15, 4.29, 13.19], [-4.3, 6.44, 13.2], [-2.16, 6.45, 14.75], [-4.3, 4.31, 14.75], [-4.31, 6.44, 16.4], [-2.15, 4.32, 16.27], [-4.31, 4.2, 17.69], [-2.03, 6.5, 17.77], [-6.45, 4.3, 6.92], [-0.01, 2.15, 7.36], [2.15, 2.15, 8.75], [-0.0, 0.0, 8.66], [-0.0, 2.15, 10.26], [-6.44, 4.3, 10.18], [-8.59, 4.3, 11.69], [2.15, 2.15, 11.69], [-6.45, 4.31, 13.2], [0.0, 2.14, 13.21], [-6.41, 6.47, 14.77], [-4.3, 8.57, 14.76], [-0.0, 2.17, 16.11], [-6.44, 4.3, 16.24], [0.05, 0.13, 17.67], [1.97, 2.04, 17.81], [2.15, 4.3, 6.92], [-0.01, 6.45, 7.36], [-2.15, 2.15, 8.75], [-0.0, 4.3, 8.66], [-4.3, 2.15, 10.26], [2.15, 4.3, 10.18], [0.0, 4.3, 11.69], [-2.15, 2.15, 11.69], [2.15, 4.3, 13.19], [-4.29, 2.15, 13.2], [-2.15, 2.13, 14.75], [0.0, 4.31, 14.72], [-4.26, 2.12, 16.21], [2.13, 4.29, 16.38], [-0.06, 4.25, 17.71], [-2.06, 2.22, 17.77], [-5.37, 7.5, 31.22], [-3.41, 6.9, 28.45], [3.21, 3.21, 25.57], [-3.37, 6.94, 22.84], [-5.39, 7.5, 20.13], [0.64, 5.78, 31.22], [-1.69, 0.88, 28.45], [0.63, 5.79, 25.57], [-1.66, 0.92, 22.86], [0.64, 5.92, 20.13], [-0.22, 2.35, 31.22], [-6.84, 6.04, 28.45], [-0.23, 2.35, 25.57], [-6.81, 6.07, 22.89], [-0.16, 2.33, 20.14], [-6.23, 4.06, 31.22], [-4.27, 3.46, 28.45], [-6.24, 4.07, 25.57], [-4.24, 3.53, 22.84], [-6.26, 4.14, 20.06], [-2.8, 4.92, 31.22], [-0.83, 4.32, 28.45], [-2.8, 4.93, 25.57], [-0.78, 4.36, 22.85], [-2.66, 4.93, 20.1]], "largest_force_eV_per_A": 0.03}, "run_times": ["structure search with the learned potential PET-MAD and D3 (73 atoms): 77 s on 16 vCPUs (AMD EPYC).", "r²SCAN+rVV10 relaxation of a slab in our DFT code, 3 runs (25 to 73 atoms): 41 to 150 s each on 16 vCPUs (AMD EPYC).", "r²SCAN+rVV10 single point of a slab in our DFT code, 3 runs (25 to 73 atoms): 27 to 422 s each on 16 vCPUs (AMD EPYC, Intel Xeon)."]}